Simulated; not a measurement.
{"formula": "NaInGeS3", "space_group": "P2_1/m", "property": "refractive index and optical absorption", "method": {"name": "r²SCAN+rVV10 by independent particles, moved to HSE06's gap, without excitons, local fields, phonons or spin–orbit coupling", "program": "dft", "known_error": "In our tests on 54 crystals with direct gaps over 1.2 eV, it missed the refractive index measured below the gap by 3% on average, while Abbe numbers were about a quarter too high, and absorption near the edge was often only half the measured."}, "notes": ["Local fields would lower the index and the absorption most for light polarised perpendicular to its layers. In our tests on four layered semiconductors, that index less the one within the layers was 0.2 to 0.6 too high, so a large birefringence may be half the real one, and a small one many times too small or of the wrong sign.", "The onsets share the error of HSE06's gap. In our tests on 150 semiconductors to which it gave 1 to 4 eV, HSE06 missed the measured gap by 0.3 eV on average, and was up to about 1 eV too narrow in ionic ones.", "Coordinates of k are in the reciprocal axes of the conventional cell.", "The remaining notes are on the crystal's structure and ground state.", "The gap in r²SCAN+rVV10 is typically 20 to 30% too narrow, by our tests."], "caution": "Some of these results are doubtful; see the notes after them.", "values": {"refractive_index_at_long_wavelengths": 2.63, "electronic_permittivity": 6.91, "refractive_index_at_589_nm": 2.93, "refractive_index_at_589_nm_by_polarisation": {"at 49° from a": 2.56, "at 38° from c": 2.92, "along b": 3.28}, "birefringence_at_long_wavelengths": 0.389, "birefringence_at_589_nm": 0.715, "abbe_number": null, "onset_of_direct_absorption_at_1_per_μm_eV": 1.87, "onset_above_band_gap_eV": 0.17, "onset_of_direct_absorption_at_10_per_μm_eV": 2.58, "direct_absorption_at_589_nm_per_μm": 4.1, "efficiency_of_an_ideal_solar_cell_0.5_μm_thick_by_direct_absorption_percent": 21.9}, "structure": {"cell": {"a": 6.713, "b": 3.725, "c": 10.832, "beta": 101.22}, "sites": [["Na", "2e", 0.0493, 0.25, 0.1733], ["In", "2e", 0.5474, 0.25, 0.1494], ["Ge", "2e", 0.3769, 0.25, 0.5606], ["S", "2e", 0.2566, 0.25, 0.9484], ["S", "2e", 0.6384, 0.25, 0.7449], ["S", "2e", 0.8067, 0.25, 0.366]], "relaxed_in": "r²SCAN+rVV10", "starting_structure": "a calculated one from the Open Quantum Materials Database"}, "ground_state": {"method": "r²SCAN+rVV10", "program": "dft", "energy_above_hull_meV_per_atom": 36, "magnetic_order": "none"}, "notes_on_the_results": {"notes": ["Every transition is moved up by 0.40 eV, which makes the least direct gap 1.87 eV, as in HSE06. The band gap in HSE06 is 1.70 eV, and without phonons nothing is absorbed between the two.", "The transition across r²SCAN+rVV10's least direct gap, at a point near k = (0.36, 0, −0.61), is weak: its Kane energy 2|p|²/m is 0.53 eV, as a mean over polarisations. The first transition at that point whose mean Kane energy is 1 eV or more lies 1.86 eV higher.", "Some polarisation reaches 1 per μm at 1.87 eV, and at 3.05 eV all of them do, a spread of 1.18 eV. The first polarisation lies at 27° from c and the last at 47° from c, 73° apart.", "Up to 9 eV, the mean ε₂, smoothed by 0.1 eV, has 5 peaks, of which the lowest in energy and the most prominent are 4.0 at 3.0 eV, 5.9 at 3.8 eV, 9.4 at 5.4 eV and 8.4 at 6.9 eV.", "Light of 589 nm lies above the direct gap, so the index there is the real part of a complex one, which we haven't tested and which can change fast with the wavelength. The mean index rises by 0.3354 from 656 to 486 nm, for an Abbe number of 5.7, which doesn't count, since the crystal absorbs at or near those wavelengths.", "Sunlight (AM1.5G) offers 22.4 mA/cm² above the band gap of 1.70 eV, of which a film 500 nm thick on a mirror, with no reflection at its front, absorbs 17.0 by direct transitions. With only the radiative loss of a perfect absorber with that gap, a film's efficiency would be 21.9%."]}, "run_times": {"this_property": ["HSE06 single point with band energies (12 atoms, 70 k-points, bands at 6 k-points): 36 s on 16 vCPUs (Intel Xeon).", "r²SCAN+rVV10 single point with independent-particle optics (12 atoms, 60 k-points, 105 bands, k·p interpolation between the k-points): 77 s on 4 vCPUs (Intel Xeon).", "r²SCAN+rVV10 single point with independent-particle optics (12 atoms, 60 k-points, 1 k-point for the optics, 18 empty bands): 28 s on 4 vCPUs (Intel Xeon).", "Together these used 17 vCPU-minutes."]}}